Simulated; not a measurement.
{"formula": "Ca6P3N", "space_group": "R-3", "property": "lattice thermal conductivity", "of": {"temperature_K": 600}, "method": {"name": "the phonons' Boltzmann equation with three-phonon, four-phonon and isotope scattering, and wave-like tunnelling between branches, on forces from r²SCAN+rVV10", "program": "The DFT code, phono3py 4.13 and FourPhonon 1.3, with our own scripts for the force constants", "known_error": "In our test of r²SCAN near 300 K on 7 crystals with such strongly damped phonons, it was typically a factor of 1.4 from the measured value, and mostly too low."}, "notes": ["The crystal is taken as perfectly ordered, and any mixing of its elements on one kind of site, as in a solid solution, would usually lower the conductivity, and greatly if their masses differ widely.", "The conductivity is a mean over directions, for the perfect lattice as it is at 0 K, whether or not that survives to this temperature.", "The force constants were fitted to the forces in 70 randomly displaced supercells, with Born charges found by perturbation theory with r²SCAN.", "The strongest bonds set the cubic forces' share, which says little of a loosely held atom.", "The carriers' medians are weighted by the heat that each mode carries, and that of the free path needn't be the product of the other two. These medians follow whichever modes still carry the heat, so more scattering can raise them.", "Branches are counted from the lowest at each wavevector.", "The phonons' mesh has 375 wavevectors, and a listed mode's share of the heat is that of all its equivalent wavevectors together. The modes nearest Γ also stand for the longer waves that the mesh misses, so their shares, and those of the lowest frequencies, depend on the mesh.", "Tunnelling between branches is in the conductivity, and is left out of the shares of the heat and of the medians.", "An element's sites are numbered in the order in which the structure lists them.", "Wavevectors q are in the reciprocal axes of the conventional cell.", "The remaining notes are on the crystal's structure and ground state.", "The gap in r²SCAN+rVV10 is typically 20 to 30% too narrow, by our tests."], "caution": "Some of these results are doubtful; see the notes after them.", "structure": {"cell": {"a": 11.776, "c": 12.91}, "sites": [["Ca", "18f", 0.0298, 0.1842, 0.3942], ["Ca", "18f", 0.0313, 0.1975, 0.9016], ["P", "18f", 0.0462, 0.2708, 0.6912], ["N", "3a", 0, 0, 0], ["N", "3b", 0, 0, 0.5]], "relaxed_in": "r²SCAN+rVV10", "starting_structure": "a calculated one from the Alexandria database"}, "values": {"conductivity_W_per_m_K": 2.0, "conductivity_by_axis_W_per_m_K": {"a": 2.1, "b": 2.1, "c": 1.9}, "isotopically_pure_conductivity_W_per_m_K": 2.0, "conductivity_in_100_nm_grains_W_per_m_K": 1.7, "conductivity_by_axis_within_one_100_nm_grain_W_per_m_K": {"a": 1.7, "b": 1.7, "c": 1.6}, "frequency_below_which_heat_is_carried_in_100_nm_grains_cm-1": {"50%": 54, "90%": 161}, "percent_of_heat_by_the_lowest_three_branches_in_100_nm_grains": 63, "lattice_thermal_diffusivity_mm2_per_s": 1.3, "isochoric_heat_capacity_MJ_per_m3_K": 1.56, "heat_carriers": {"median_free_path_nm": 21, "median_speed_km_per_s": 2.9, "median_lifetime_ps": 7.2, "percent_of_heat_capacity_that_carries_half_the_heat": 0.68}, "frequency_below_which_heat_is_carried_cm-1": {"50%": 48, "90%": 138}, "percent_of_heat_by_frequency_cm-1": {"0 to 20": 6, "20 to 40": 25, "40 to 60": 32, "60 to 80": 13, "80 to 100": 6, "100 to 120": 5, "120 to 140": 3, "140 to 160": 2, "160 to 180": 2, "180 to 200": 1, "over 200": 5}, "percent_of_heat_by_branch": {"1": 18, "2": 30, "3": 23, "4": 4, "5": 3, "6": 2, "7 to 60": 19}, "modes_that_carry_the_most_heat": [{"branch": 3, "at": "q = (1/5, 0, 0)", "equivalent_wavevectors": 6, "frequency_cm-1": 41, "speed_km_per_s": 6.0, "lifetime_ps": 11, "percent_of_heat": 6.8}, {"branch": 2, "at": "q = (1/5, 0, 0)", "equivalent_wavevectors": 6, "frequency_cm-1": 24, "speed_km_per_s": 3.7, "lifetime_ps": 28, "percent_of_heat": 6.2}, {"branch": 3, "at": "q = (0, 1/5, 1/5)", "equivalent_wavevectors": 6, "frequency_cm-1": 50, "speed_km_per_s": 5.9, "lifetime_ps": 8.9, "percent_of_heat": 4.1}, {"branch": 2, "at": "q = (1/5, 0, 1/5)", "equivalent_wavevectors": 6, "frequency_cm-1": 29, "speed_km_per_s": 3.7, "lifetime_ps": 19, "percent_of_heat": 3.5}, {"branch": 3, "at": "q = (1/5, 0, 1/5)", "equivalent_wavevectors": 6, "frequency_cm-1": 47, "speed_km_per_s": 5.5, "lifetime_ps": 8.1, "percent_of_heat": 3.3}, {"branch": 3, "at": "q = (0, 0, 1/5)", "equivalent_wavevectors": 2, "frequency_cm-1": 23, "speed_km_per_s": 4.5, "lifetime_ps": 26, "percent_of_heat": 2.3}, {"branch": 1, "at": "q = (1/5, 0, 0)", "equivalent_wavevectors": 6, "frequency_cm-1": 17, "speed_km_per_s": 2.7, "lifetime_ps": 18, "percent_of_heat": 2.1}, {"branch": 1, "at": "q = (1/5, 0, 1/5)", "equivalent_wavevectors": 6, "frequency_cm-1": 20, "speed_km_per_s": 2.7, "lifetime_ps": 19, "percent_of_heat": 1.8}], "heat_capacity_weighted_anharmonic_linewidth_percent_of_frequency": 4.3, "cubic_forces_at_classical_thermal_displacements_percent_of_harmonic": 25, "four_phonon_percent_of_heat_carrying_phonons_scattering": 11, "tunnelling_percent_of_conductivity": 25}, "ground_state": {"method": "r²SCAN+rVV10", "program": "dft", "energy_above_hull_meV_per_atom": 72, "magnetic_order": "none"}, "notes_on_the_results": {"notes": ["The conductivity would be 9% higher without four-phonon scattering, and unchanged in the relaxation-time approximation.", "Our own correction for the longest sound waves, which phono3py's mesh samples poorly, gives 11% of the conductivity.", "The grains' walls are taken to scatter every phonon. The conductivity in grains includes 0.50 W/(m K) of tunnelling, which was calculated again with the walls' scattering added to the modes' widths. The values by axis within one grain include tunnelling.", "Tunnelling isn't calculated again for the mean values without four-phonon scattering and with one isotope of each element, but is held at 0.50 W/(m K).", "By the fitted force constants, the lowest optical mode at Γ is 66 cm⁻¹, with 69% of its kinetic energy on Ca (48% on Ca1 and 22% on Ca2) and 29% on P; and the lowest mode of the waves that double the cell, at q = (0, 0, 3/2), is 48 cm⁻¹, with 62% of its kinetic energy on Ca (35% on Ca2 and 26% on Ca1) and 37% on P. A mode can be low because its atoms are heavy, so these shares needn't show which atom is held most loosely.", "At 600 K its phonons are strongly damped. Heat then also shifts their frequencies, which is left out, and can change the value by a third or more.", "A separate calculation of its harmonic spectrum, by frozen waves, found no imaginary mode at its own wavevectors."]}, "run_times": {"this_property": ["Drawing of randomly displaced supercells: 2 s on 4 vCPUs (AMD EPYC).", "r²SCAN+rVV10 single point, 74 runs: from 9 s (60 atoms, 4 k-points) to 76 s (100 atoms, 12 k-points) on 16 vCPUs (AMD EPYC), summing to 26 min.", "r²SCAN DFPT permittivity and Born charges with their ground state (20 atoms, 54 k-points, further k-points of its own for the field's response): 26 s on 16 vCPUs (AMD EPYC).", "phono3py and FourPhonon, phonon Boltzmann transport with three-phonon scattering and randomly sampled four-phonon processes, after a fit of force constants to given forces (20 atoms, 375 three-phonon q-points): 5.2 min on 16 vCPUs (AMD EPYC).", "Together these used 8.6 vCPU-hours."]}}